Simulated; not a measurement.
{"formula": "Zr3Co2Sn3", "space_group": "Cmcm", "property": "relaxed structure and formation energy", "method": {"name": "r²SCAN", "program": "dft", "known_error": "On magnetic metals in our tests, it missed measured formation enthalpies by 0.08 eV per atom and volumes by 2% on average. Its competing phases and elements may have used any of our builds. Put on one zero, their energies agreed within 0.13 meV per atom in nine of ten, but about one magnetic run in fifty ended in another state."}, "notes": ["A learned potential took the relaxation's first steps, and DFT finished it. No distortion of lower symmetry was looked for, except any that an order of spins or orbitals brings, so the crystal may be unstable against one.", "The values with spin–orbit coupling rest on a further run, with no atom moved and the spins started along c. All the others leave it out.", "The hull is built from a list of measured and predicted phases of these elements, in the same method. Most of those were relaxed by a learned potential and then loosely by DFT, which in a few left the potential's cell as it was.", "In our tests the cohesive energies of 22 transition metals missed by 0.4 eV per atom on average, and a compound carries its elements' errors in proportion.", "The states at the Fermi level are averaged over about 0.1 eV.", "A label such as Zr1 counts that element's sites, in the structure's order.", "The formation energy is relative to ω-Zr (lower in r²SCAN than its usual form), ferromagnetic fcc Co (lower in r²SCAN than its usual form) and grey Sn.", "Our list of phases has no other structure of this formula, so none was compared.", "r²SCAN puts the magnetic metals Cr, Fe and Co too low in energy beside many of their compounds, so one that has been made can seem unstable, most of all where that element is among its competing phases. In our tests, the formation energies of CoSb, Co₂P, Zr₂Co, HfCo₂, FeGe, FeSi and Cr₃Si lay about 0.1 to 0.2 eV per atom above measured ones, but those of Pt's alloys with Cr or Fe (CrPt₃, FePt, FePt₃ and Fe₃Pt) lay about as far below. r²SCAN puts grey tin, the reference for Sn, about 0.1 eV per atom too far below white tin, the metal (against the real difference in Mehl et al., arXiv:2010.07168). So a metal's formation energy can be about 0.1 eV too high for each Sn atom, as our fit to measured intermetallics also finds, with a wide scatter. That changes its energy above the hull only where elemental Sn is a competing phase.", "r²SCAN can give a metal moments that are too large, or that the real one lacks, and can choose the wrong order."], "values": {"formation_energy_eV_per_atom": -0.402, "energy_above_hull_meV_per_atom": 94, "cohesive_energy_eV_per_atom": 4.94, "band_gap_eV": 0.0, "states_at_fermi_level_per_eV_per_atom": 0.77, "unenhanced_sommerfeld_coefficient_mJ_per_K2_per_mol_of_atoms": 1.81, "density_g_per_cm3": 8.03, "volume_Å3_per_atom": 19.33, "magnetic_order": "antiferromagnetic", "kind_of_order_is_decided_in_this_method": true, "net_moment_μB_per_formula_unit": 0.0, "formation_energy_with_spin_orbit_eV_per_atom": -0.403, "band_gap_with_spin_orbit_eV": 0.0, "states_at_fermi_level_with_spin_orbit_per_eV_per_atom": 0.76, "dimensions_of_bonding": 3, "is_polar": false, "nearest_neighbours_Å": {"Co–Sn": 2.5, "Zr–Co": 2.74}, "neighbours": {"Zr1": "4 Co at 2.86 Å, 5 Sn (1 at 2.97, 2 at 3.04 and 2 at 3.05 Å) and 6 Zr (2 at 3.47 and 4 at 3.69 Å)", "Zr2": "4 Co (1 at 2.74, 2 at 3.21 and 1 at 3.53 Å), 7 Sn at 2.96 to 3.25 Å and 4 Zr (1 at 3.44, 1 at 3.47 and 2 at 3.69 Å)", "Co": "4 Sn (2 at 2.50, 1 at 2.56 and 1 at 2.75 Å) and 5 Zr (1 at 2.74, 2 at 2.86 and 2 at 3.21 Å)", "Sn1": "2 Co at 2.56 Å (94° apart) and 7 Zr (4 at 2.96, 1 at 2.97 and 2 at 3.04 Å)", "Sn2": "3 Co (2 at 2.50 and 1 at 2.75 Å), 1 Sn at 2.99 Å and 6 Zr at 3.05 to 3.25 Å"}, "shortest_distances_of_other_pairs_Å": {"Co–Co": 3.75}, "lowest_mixture_of_other_formulas": [{"formula": "Co2ZrSn", "space_group": "Fm-3m", "share_of_atoms": 0.5, "formation_energy_eV_per_atom": -0.396, "structure_is_from": "the Materials Project"}, {"formula": "Zr5Sn4", "space_group": "P6_3/mcm", "share_of_atoms": 0.375, "formation_energy_eV_per_atom": -0.65, "structure_is_from": "the Materials Project"}, {"formula": "ZrSn2", "space_group": "Fddd", "share_of_atoms": 0.125, "formation_energy_eV_per_atom": -0.434, "structure_is_from": "the Materials Project"}], "energy_above_that_mixture_meV_per_atom": 94}, "structure": {"cell": {"a": 4.233, "b": 10.313, "c": 14.167}, "sites": [["Zr", "4c", 0, 0.1568, 0.25], ["Zr", "8f", 0, 0.4339, 0.1115], ["Co", "8f", 0, 0.3004, 0.6176], ["Sn", "4c", 0, 0.8684, 0.25], ["Sn", "8f", 0, 0.1368, 0.0353]], "relaxed_in": "r²SCAN", "before_relaxation": {"source": "a guess, made by putting other elements into another crystal's structure, and relaxing or resizing it with learned potentials", "space_group": "Cmcm", "cell": {"a": 4.288, "b": 10.237, "c": 13.971}, "sites": [["Zr", "4c", 0, 0.1547, 0.25], ["Zr", "8f", 0, 0.4326, 0.1122], ["Co", "8f", 0, 0.3016, 0.6135], ["Sn", "4c", 0, 0.8618, 0.25], ["Sn", "8f", 0, 0.1377, 0.034]]}}, "notes_on_the_results": {"notes": ["The relaxed crystal is itself among the listed phases, one built by analogy with a form of Zr₃Co₂Si₃."]}, "run_times": {"relaxation_and_ground_state": ["The learned potential PET-OMat, first guess at the structure, which DFT may not use (16 atoms): 12 s on 4 vCPUs (Intel Xeon).", "r²SCAN single point, 3 runs (16 atoms): from 34 s to 39 s (both of those: 40 k-points, spin-polarised) on 4 vCPUs (Intel Xeon), summing to 1.9 min.", "r²SCAN single point, 18 runs (spin-polarised): from 26 s (16 atoms, 192 k-points, light settings) to 4.8 min (16 atoms, 160 k-points, light settings) on 16 vCPUs (Intel Xeon), summing to 26 min.", "r²SCAN relaxation, 5 runs (spin-polarised): from 53 s (16 atoms, 180 k-points, 6 steps) to 2.5 min (32 atoms, 90 k-points, 6 steps) on 16 vCPUs (Intel Xeon), summing to 8.2 min.", "r²SCAN single point with band energies (32 atoms, 144 k-points, bands at 99 k-points, spin-polarised): 3.3 min on 16 vCPUs (Intel Xeon).", "r²SCAN single point with density of states (32 atoms, 32 k-points, 256-point k-mesh for the density of states, spin-polarised): 51 s on 16 vCPUs (AMD EPYC).", "r²SCAN+SOC single point with density of states (32 atoms, 32 k-points, 256-point k-mesh for the density of states): 8.3 min on 16 vCPUs (Intel Xeon).", "Together these used 12 vCPU-hours."]}}